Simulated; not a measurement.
{"formula": "Y2NiGa3", "space_group": "P3m1", "property": "electric field gradients and quadrupole couplings", "method": {"name": "r²SCAN", "program": "our DFT code", "known_error": "In our tests on 74 crystals, 83 quadrupole couplings of various elements lay typically 10% from the measured ones, and within 25% four times in five, though small ones can be far off."}, "notes": ["The gradients are for atoms at rest. Vzz is the tensor's principal value of largest size. A coupling is the size of eQVzz/h, for the isotope's tabulated quadrupole moment Q (Stone, IAEA, INDC(NDS)-0833, 2021). A site's number counts its element's sites in the structure's order.", "The gradient at Ni is less sure than the known error says. In our repeats of gradients over 0.3 × 10²¹ V/m² that passed our other checks, our DFT code's and VASP's sizes differed by over a quarter at 17 of 48 sites of Ni and 12 of 44 of Ir, against 4% of all others."], "caution": "Some of these results are doubtful; see the notes after them.", "structure": {"cell": {"a": 4.231, "c": 7.605}, "sites": [["Y", "1a", 0, 0, 0], ["Y", "1a", 0, 0, 0.4631], ["Ni", "1b", "1/3", "2/3", 0.2023], ["Ga", "1b", "1/3", "2/3", 0.7712], ["Ga", "1c", "2/3", "1/3", 0.2392], ["Ga", "1c", "2/3", "1/3", 0.6928]], "relaxed_in": "r²SCAN", "starting_structure": "a calculated one from the Materials Project"}, "values": {"sites": {"Y1": {"Vzz_1e21_V_per_m2": -0.13, "asymmetry": 0.0}, "Y2": {"Vzz_1e21_V_per_m2": -0.86, "asymmetry": 0.0}, "Ni": {"Vzz_1e21_V_per_m2": 3.33, "asymmetry": 0.0, "isotope": "61Ni", "quadrupole_coupling_size_MHz": 13.1, "highest_NQR_line_MHz": 6.53}, "Ga1": {"Vzz_1e21_V_per_m2": 2.0, "asymmetry": 0.0, "Vzz_axis": "along c", "isotope": "69Ga", "quadrupole_coupling_size_MHz": 8.27, "highest_NQR_line_MHz": 4.14}, "Ga2": {"Vzz_1e21_V_per_m2": 13.0, "asymmetry": 0.0, "Vzz_axis": "along c", "isotope": "69Ga", "quadrupole_coupling_size_MHz": 53.9, "highest_NQR_line_MHz": 26.9}, "Ga3": {"Vzz_1e21_V_per_m2": 2.95, "asymmetry": 0.0, "Vzz_axis": "along c", "isotope": "69Ga", "quadrupole_coupling_size_MHz": 12.2, "highest_NQR_line_MHz": 6.11}}}, "ground_state": {"method": "r²SCAN", "program": "our DFT code", "energy_above_hull_meV_per_atom": 44, "magnetic_order": "none"}, "notes_on_the_results": {"notes": ["By Löwdin's projections, Ga1's p orbital along the axis of Vzz holds 0.87 electrons, and the two across it 0.79 each on average; Ga2's p orbital along the axis of Vzz holds 0.70 electrons, and the two across it 0.95 each on average; Ga3's p orbital along the axis of Vzz holds 0.80 electrons, and the two across it 0.79 each on average. These counts move charge from anions to cations, so they compare only between sites with like neighbours, and to about 0.03 electron. In our tests such counts followed large changes of a gradient, but not always those of about 10%.", "At Y1, Y2 and Ni, a coarser mesh of k-points may change the gradient by up to a quarter, or by 0.04 × 10²¹ V/m² where it is small.", "The remaining notes are on the crystal's structure and ground state.", "The crystal lies 44 meV per atom above another structure of this formula, one built by analogy with a form of Lu₂CoGa₃, in space group P6_3/mmc."]}, "run_times": {"this_property": ["Our DFT code, r²SCAN single point with electric field gradients (6 atoms, 3,993 k-points): 45 s on 16 vCPUs (Intel Xeon).", "Our DFT code, r²SCAN single point with electric field gradients (6 atoms, 1,944 k-points): 61 s on 4 vCPUs (Intel Xeon).", "Our DFT code, r²SCAN single point (6 atoms, 972 k-points): 47 s on 4 vCPUs (Intel Xeon).", "Together these used 19 vCPU-minutes."]}}